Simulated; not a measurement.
{"formula": "BaGaSnH", "space_group": "P3m1", "property": "relaxed structure and formation energy", "method": {"name": "r²SCAN", "program": "dft", "known_error": "On compounds other than oxides and halides in our tests, it missed measured formation enthalpies by 0.06 eV per atom and volumes by 1.6% on average. Its competing phases and elements may have used any of our builds. Put on one zero, their energies agreed within 0.13 meV per atom in nine of ten, but about one magnetic run in fifty ended in another state."}, "notes": ["A learned potential took the relaxation's first steps, and DFT finished it. No distortion of lower symmetry was looked for, except any that an order of spins or orbitals brings, so the crystal may be unstable against one.", "The values with spin–orbit coupling rest on a further run, with no atom moved. All the others leave it out.", "The hull is built from a list of measured and predicted phases of these elements, in the same method. Most of those were relaxed by a learned potential and then loosely by DFT, which in a few left the potential's cell as it was.", "The formation energy leaves out zero-point energy, which matters with so much hydrogen.", "The formation energy is relative to bcc Ba, α-Ga, grey Sn and H₂ molecules.", "Our list of phases has no other structure of this formula, so none was compared.", "With spin–orbit coupling a gap in r²SCAN is usually too narrow, so it needn't be nearer the real one than the gap without."], "caution": "Some of these results are doubtful; see the notes after them.", "values": {"formation_energy_eV_per_atom": -0.624, "energy_above_hull_meV_per_atom": 0, "cohesive_energy_eV_per_atom": 3.24, "band_gap_eV": 0.55, "gap_is_direct": true, "least_direct_gap_eV": 0.55, "density_g_per_cm3": 5.59, "volume_Å3_per_atom": 24.27, "magnetic_order": "none", "formation_energy_with_spin_orbit_eV_per_atom": -0.624, "band_gap_with_spin_orbit_eV": 0.42, "least_direct_gap_with_spin_orbit_eV": 0.42, "dimensions_of_bonding": 3, "is_polar": true, "nearest_neighbours_Å": {"Ga–H": 1.72, "Ba–H": 2.69, "Ga–Sn": 2.72}, "neighbours": {"Ba": "3 H at 2.69 Å, 3 Ga at 3.46 Å and 3 Sn at 3.61 Å [3 more Sn at 3.93 Å]", "Ga": "1 H at 1.72 Å, 3 Sn at 2.72 Å and 3 Ba at 3.46 Å", "Sn": "3 Ga at 2.72 Å and 3 Ba at 3.61 Å [3 more Ba at 3.93 Å]", "H": "1 Ga at 1.72 Å and 3 Ba at 2.69 Å"}, "lowest_mixture_of_other_formulas": [{"formula": "BaGa2H2", "space_group": "P-3m1", "share_of_atoms": 0.625, "formation_energy_eV_per_atom": -0.555, "structure_is_from": "the Materials Project"}, {"formula": "BaSn2", "space_group": "P-3m1", "share_of_atoms": 0.375, "formation_energy_eV_per_atom": -0.696, "structure_is_from": "the Materials Project"}], "energy_above_that_mixture_meV_per_atom": -16}, "structure": {"cell": {"a": 4.561, "c": 5.387}, "sites": [["Ba", "1a", 0, 0, 0], ["Ga", "1b", "1/3", "2/3", 0.4172], ["Sn", "1c", "2/3", "1/3", 0.5419], ["H", "1b", "1/3", "2/3", 0.0985]], "relaxed_in": "r²SCAN", "before_relaxation": {"source": "a calculated one from the Materials Project", "space_group": "P3m1", "cell": {"a": 4.609, "c": 5.398}, "sites": [["Ba", "1a", 0, 0, 0], ["Ga", "1b", "1/3", "2/3", 0.4134], ["Sn", "1c", "2/3", "1/3", 0.5409], ["H", "1b", "1/3", "2/3", 0.09]]}}, "notes_on_the_results": {"notes": ["With a gap as narrow as this crystal's, r²SCAN can put the wrong valley lowest, as it does in Ge.", "Through its 3 H, Ba shares corners with 6 Ba (Ba–H–Ba 116°). That count leaves out Ga and Sn.", "The relaxed crystal is itself among the listed phases, one from the Materials Project, and the Materials Project or the COD lists a sample in its space group.", "No moments survive from a start with parallel spins.", "The band gap is direct, at A.", "At its size, the gap in r²SCAN is typically 20 to 40% too narrow, by our tests, and can be under half the real one."]}, "run_times": {"relaxation_and_ground_state": ["r²SCAN single point, 3 runs (4 atoms): from 5 s (144 k-points) to 8 s (5×5×5 k-mesh, spin-polarised) on 4 vCPUs (AMD EPYC), summing to 20 s.", "r²SCAN relaxation (4 atoms, 243 k-points, 6 steps): 12 s on 4 vCPUs (AMD EPYC).", "r²SCAN single point with band energies, 2 runs (4 atoms, 288 k-points): 5 s (bands at 3 k-points) and 11 s (bands at 132 k-points) on 4 vCPUs (AMD EPYC).", "r²SCAN+SOC single point with band energies (4 atoms, 144 k-points, bands at 6 k-points): 9 s on 4 vCPUs (AMD EPYC).", "r²SCAN+SOC single point with band energies (4 atoms, 144 k-points, with a search for the band edges over many further k-points): 6 s on 16 vCPUs (AMD EPYC).", "Together these used 5.4 vCPU-minutes."]}}